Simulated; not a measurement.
{"formula": "CaCoP2O7", "space_group": "P2_1/c", "property": "refractive index and optical absorption", "method": {"name": "r²SCAN+U by independent particles, moved to HSE06's gap, without excitons, local fields, phonons or spin–orbit coupling", "program": "dft", "known_error": "We have no test on magnets, and in our tests on 54 other crystals with direct gaps over 1.2 eV, it missed the refractive index measured below the gap by 3% on average."}, "notes": ["In a magnet one shift for all transitions is crude, and those within an ion's own shell, which colour many such crystals, are missing.", "The onsets share the error of HSE06's gap. In our tests on 44 magnetic insulators of 3d metals, HSE06 missed the measured gap, mostly an edge of absorption, by 0.7 eV on average, and was usually too wide.", "Coordinates of k are in the reciprocal axes of the conventional cell.", "The remaining notes are on the crystal's structure and ground state.", "In our tests on oxides, the gap in r²SCAN with a U missed measured ones by 0.5 eV on average, and was about as often too wide as too narrow.", "r²SCAN+U can choose the wrong magnetic order, or give one to a crystal that really has none."], "caution": "Some of these results are doubtful; see the notes after them.", "structure": {"cell": {"a": 5.192, "b": 8.115, "c": 13.513, "beta": 111.69}, "sites": [["Ca", "4e", 0.0147, 0.184, 0.227], ["Co", "4e", 0.2829, 0.6424, 0.6019], ["P", "4e", 0.33, 0.2093, 0.0227], ["P", "4e", 0.4261, 0.0239, 0.6706], ["O", "4e", 0.1136, 0.1952, 0.9108], ["O", "4e", 0.198, 0.041, 0.7146], ["O", "4e", 0.2462, 0.1083, 0.1021], ["O", "4e", 0.3108, 0.6171, 0.7643], ["O", "4e", 0.3143, 0.1007, 0.5529], ["O", "4e", 0.3724, 0.6711, 0.4659], ["O", "4e", 0.5027, 0.6528, 0.1577]], "relaxed_in": "r²SCAN+U (U = 2.3 eV on Co)", "starting_structure": "a guess, made by putting other elements into another crystal's structure, and relaxing or resizing it with learned potentials"}, "values": {"refractive_index_at_long_wavelengths": 1.66, "electronic_permittivity": 2.76, "refractive_index_at_589_nm": 1.68, "refractive_index_at_589_nm_by_polarisation": {"perpendicular to the ab plane": 1.67, "along b": 1.67, "along a": 1.68}, "birefringence_at_long_wavelengths": 0.012, "birefringence_at_589_nm": 0.013, "abbe_number": 67, "onset_of_direct_absorption_at_1_per_μm_eV": 5.04, "onset_above_band_gap_eV": 0.03, "onset_of_direct_absorption_at_10_per_μm_eV": 6.87, "direct_absorption_at_589_nm_per_μm": 0, "efficiency_of_an_ideal_solar_cell_0.5_μm_thick_by_direct_absorption_percent": 0.0}, "ground_state": {"method": "r²SCAN+U", "program": "dft", "energy_above_hull_meV_per_atom": 0, "magnetic_order": "antiferromagnetic", "kind_of_order_is_decided_in_this_method": false}, "notes_on_the_results": {"notes": ["Every transition is moved up by 1.15 eV, which makes the least direct gap 5.02 eV, as in HSE06. That is also its band gap.", "The transition across r²SCAN+U's least direct gap, at the zone-boundary point k = (0, 0.5, 0), is weak: its Kane energy 2|p|²/m is 0.02 eV, as a mean over polarisations. Several states lie at each end, and the Kane energy is summed over those at one end. No transition at that point up to 3.0 eV higher has a mean Kane energy of 1 eV.", "Some polarisation reaches 1 per μm at 5.02 eV, but from 5.47 to 5.64 eV none does, and only at 5.87 eV do they all. The first polarisation lies along a and the last at 4° from a, 2° apart. In between, the strongest absorption falls back to 0.00 per μm, at 5.24 eV.", "Up to 12 eV, the mean ε₂, smoothed by 0.1 eV, has a peak of 0.57 at 7.2 eV.", "A weaker band lies below the main absorption, and the onset at 1 per μm may be either's.", "The remaining notes are on the crystal's structure and ground state.", "The magnetic order is undecided, since the lowest states are too close to rank with confidence."]}, "run_times": {"this_property": ["HSE06 single point with band energies (44 atoms, 18 k-points, bands at 6 k-points, spin-polarised): 2.6 min on 32 vCPUs (Intel Xeon).", "r²SCAN+U single point with independent-particle optics (44 atoms, 72 k-points, 36-point k-mesh for the optics, 317 bands, k·p interpolation between the k-points, spin-polarised): 5.7 min on 16 vCPUs (Intel Xeon).", "r²SCAN+U single point with independent-particle optics (44 atoms, 72 k-points, 1 k-point for the optics, 111 empty bands, spin-polarised): 4.9 min on 16 vCPUs (Intel Xeon).", "Together these used 4.2 vCPU-hours."]}}